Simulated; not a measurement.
{"formula": "InSbO3", "space_group": "R-3", "property": "Bader charges", "method": {"name": "r²SCAN+rVV10, with Bader's analysis of the density", "program": "our DFT code", "known_error": "In our tests on over 100 crystals, our DFT code's and VASP's mean charges of an element differed by 0.01 e in the median, and by about 0.3 e at most, in perchlorates, where our DFT code's match a calculation with all the electrons."}, "notes": ["A Bader charge is not an oxidation state: in a salt it's usually smaller, and in an alloy it also counts how the atoms share the space.", "Our own script averages the atoms' charges, and gives any maximum of the density on a bond between two like atoms of a non-metal or metalloid to those atoms.", "The values leave out spin–orbit coupling.", "The remaining notes are on the crystal's structure and ground state.", "The gap in r²SCAN+rVV10 is typically 20 to 30% too narrow, by our tests."], "values": {"mean_charges_e": {"In": 1.99, "Sb": 1.9, "O": -1.3}, "mean_basin_volumes_Å3": {"In": 11.3, "Sb": 24.4, "O": 15.3}}, "structure": {"cell": {"a": 5.366, "c": 20.01}, "sites": [["In", "6c", 0, 0, 0.1667], ["Sb", "6c", 0, 0, 0.3951], ["O", "18f", -0.0005, 0.3254, 0.4412]], "relaxed_in": "r²SCAN+rVV10", "starting_structure": "a calculated one from the Open Quantum Materials Database"}, "ground_state": {"method": "r²SCAN+rVV10", "program": "our DFT code", "energy_above_hull_meV_per_atom": 59, "magnetic_order": "none"}, "repeats": [{"of": "Bader's analysis", "report": ["The program critic2 divided VASP's r²SCAN+rVV10 density of our DFT code's structure among the atoms by Bader's method.", "Bader charges, in e, as each element's mean: In +1.98, Sb +1.89 and O −1.29."]}], "run_times": {"this_property": ["Our DFT code, r²SCAN+rVV10 single point with Bader charges (10 atoms, 245 k-points): 21 s on 4 vCPUs (AMD EPYC)."]}}